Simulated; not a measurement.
{"formula": "Cs2Mg3F8", "space_group": "C2/m", "property": "spin–orbit splittings at the band edges", "method": {"name": "r²SCAN with spin–orbit coupling", "program": "dft", "known_error": "In our tests on 11 semiconductors with no atom heavier than tellurium, r²SCAN's split-off energies were typically 5% under the measured ones (in Carrier and Wei, arXiv:cond-mat/0403409), while its gaps are usually too narrow, and its spin splittings have had only one test against measurement (Sakano et al., arXiv:1205.3005)."}, "notes": ["The bands, and so the gap, were made self-consistent with spin–orbit coupling, with no atom moved.", "The crystal has an inversion, which with time reversal keeps every level twofold, so no band's spins are split.", "Coordinates of k are in the reciprocal axes of the conventional cell.", "The remaining notes are on the crystal's structure and ground state.", "The gap of a halide in r²SCAN is typically 25 to 35% too narrow, by our tests."], "values": {"r²SCAN_gap_without_the_coupling_eV": 6.75, "r²SCAN_gap_with_the_coupling_eV": 6.75, "valence_top_at": "near k = (0.02, 0.44, 0)", "conduction_bottom_at": "Γ", "valence_spin_splitting_meV": 0, "valence_spin_splitting_coefficient_α_eV_Å": 0, "conduction_spin_splitting_meV": 0, "conduction_spin_splitting_coefficient_α_eV_Å": 0}, "structure": {"cell": {"a": 13.899, "b": 6.264, "c": 5.337, "beta": 108.28}, "sites": [["Cs", "4i", 0.2745, 0, 0.8171], ["Mg", "2a", 0, 0, 0], ["Mg", "4h", 0, 0.2581, 0.5], ["F", "4i", 0.0781, 0, 0.3952], ["F", "4i", 0.4104, 0, 0.5202], ["F", "8j", 0.0771, 0.2158, 0.8748]], "relaxed_in": "r²SCAN", "starting_structure": "a calculated one from the Alexandria database"}, "ground_state": {"method": "r²SCAN", "program": "dft", "energy_above_hull_meV_per_atom": 46, "magnetic_order": "none"}, "notes_on_the_results": {"notes": ["Without the coupling, neither edge is a threefold level that lies clear of the other bands, so no split-off energy is given."]}, "run_times": {"this_property": ["r²SCAN+SOC single point with band energies (13 atoms, 48 k-points, with a search for the band edges over many further k-points): 17 s on 16 vCPUs (Intel Xeon)."]}}